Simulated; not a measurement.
{"title": "Diffusion of Ru through ZrB₂, by Zr vacancies", "series": ["Guests in ZrB₂, on the Zr site", "Ru in conducting borides, oxides and phosphides, on a metal's site"], "method": "Plane-wave PAW DFT in our DFT code, in a neutral periodic cell of the ideal crystal, of fixed size, at 0 K, with no zero-point energy or spin–orbit coupling. The learned potential PET-OMat-S 1.0 proposed starting structures, and gives none of the values. r²SCAN relaxed them with quicker settings: a 2×2×2 k-mesh, a smearing of 0.2 eV, coarser grids, larger cores for a host's late metals, and plane waves that fade out around 390 eV. r²SCAN's energies are single points at those structures, on a 5×5×5 mesh (interpolated from a coarser one) with that cutoff at 450 eV and a search for lower electronic and magnetic states, and are extrapolated from a smearing of 0.1 eV to none. PBEsol, RPBE and optB86b-vdW gave single points on the coarse mesh, with spin only where r²SCAN has moments and with those structures stretched to each one's own lattice, and take r²SCAN's correction for the mesh. ", "search": "The potential found 14 forms and tried 124 paths between them. r²SCAN then made 22 relaxations, screened the saddles that could matter by single points, and made 10 climbing-image elastic bands, from bent starts. No saddle's vibrations were calculated. The search allows one vacancy, within 5.8 Å of the guest, and at most one host atom on a wrong site, so it leaves out clusters of vacancies. This is diffusion through the perfect lattice, while in a real film grain boundaries are often much faster.", "definitions": "The migration barrier is the highest saddle of the lowest path found on which the guest can travel without end, over the defect's lowest form. The pair has to travel as a whole, so the vacancy must also get round the guest, or leave it and come back. A binding energy is positive where the two attract. The activation energies are the highest saddle over the lone guest on its site, with and without the cost of making the vacancy, and hold at low temperature while few guests are paired. But where a vacancy costs less than the binding energy, most guests on these sites are paired in equilibrium, so the one with equilibrium vacancies counts from the pair, and equals the migration barrier. Clusters aren't allowed for. A guest that prefers another sort of site has to pay that difference too. A removed host atom goes to a reservoir at either of two limits. Each is where the host meets that pure element (hexagonal close-packed Zr; α-rhombohedral B) or, if that comes first, where the other element's vacancies cost nothing. Each method has its own limits, which are named as in r²SCAN. These are outer bounds, which ignore antisites, the host's other compounds and any that the guest would form. A relaxation volume is by how much the defect would swell the crystal at a fixed shape (which the bulk modulus also assumes), and directions are on the conventional cell's three axes.", "known_errors": "Against measurements, the main method's activation energies with equilibrium vacancies, taken at a pure element's chemical potential or midway between the two and not at these records' narrower limits, were 51% off on average (2.25 eV, and at worst 101% too high, for Mo in MoSi₂) for 10 cases in TiC, ZrC, NbC, NiAl, MoSi₂, TiSi₂, CoSi₂ and TiN, and 9 were too high. That misses our mark for the values. The other functionals erred alike. The cell's size and the search's limits explain a part. The rest, which wasn't tested, is probably that real samples are off stoichiometry, and diffuse by clusters of defects or along boundaries. So diffusion in a real film may be many decades faster. The barrier wasn't checked apart from the other terms. In tests, a final mesh 1.6 times as dense moved 9 barriers by 0.01 eV on average (0.4% of their size, and 0.03 eV at most), and 21 vacancies' formation energies by 0.03 eV on average (1.4% of their size, and 0.13 eV at most). Cells of twice the size moved 14 barriers by 0.09 eV on average (3.0% of their size, and 0.39 eV at most), and 12 vacancies' formation energies by 0.07 eV on average (2.3% of their size, and 0.29 eV at most). VASP in our DFT code's place moved 7 barriers by 0.01 eV on average (0.3% of their size, and 0.02 eV at most), and 4 vacancies' formation energies by 0.01 eV on average (0.3% of their size, and 0.02 eV at most). The search can miss a lower path or form. Of 53 routes that a test searched again, twice as hard and with other potentials, 4 ended with a saddle or a resting form over 0.1 eV lower, and 2 with one that much higher, by up to 23% of the barrier. Binding energies are less sure in proportion. The denser mesh moved 7 of them by 0.03 eV on average (9% of their size, and 0.06 eV at most), and the larger cells moved 10 by 0.04 eV (10%, and 0.14 eV at most).", "doubts": ["Some of these results are doubtful; see the notes after them."], "host": {"name": "ZrB₂", "structure": "AlB₂ type", "space_group": "P6/mmm (191)", "r²SCAN lattice constants, Å": [3.168, 3.168, 3.551], "r²SCAN bulk modulus, GPa": 243, "supercell": "192 sites, at least 12.67 Å from their images", "formation energy, eV per atom": {"r²SCAN": -1.07, "PBEsol": -1.08, "RPBE": -1.0, "optB86b-vdW": -1.05}, "r²SCAN mean Bader charges, e": {"Zr": 1.65, "B": -0.83}, "r²SCAN chemical potentials, in eV from the pure elements'": {"Zr-rich": {"Zr": 0.0, "B": -1.6}, "B-rich": {"Zr": -3.2, "B": 0.0}}}, "values": {"migration barrier, eV": {"r²SCAN": 5.02, "PBEsol": 5.31, "RPBE": 4.95, "optB86b-vdW": 5.11}, "vacancy's formation energy, eV": {"against pure Zr": {"r²SCAN": 5.22, "PBEsol": 5.71, "RPBE": 5.01, "optB86b-vdW": 5.39}, "Zr-rich": {"r²SCAN": 5.22, "PBEsol": 5.71, "RPBE": 5.01, "optB86b-vdW": 5.39}, "B-rich": {"r²SCAN": 2.02, "PBEsol": 2.47, "RPBE": 2.02, "optB86b-vdW": 2.24}}, "activation energy with equilibrium vacancies, eV": {"Zr-rich": {"r²SCAN": 9.59, "PBEsol": 10.33, "RPBE": 9.32, "optB86b-vdW": 9.84}, "B-rich": {"r²SCAN": 6.39, "PBEsol": 7.08, "RPBE": 6.33, "optB86b-vdW": 6.68}}, "binding energy of the lowest pair, eV": {"r²SCAN": 0.65, "PBEsol": 0.69, "RPBE": 0.65, "optB86b-vdW": 0.67}, "activation energy at a fixed concentration of vacancies, eV": {"r²SCAN": 4.37, "PBEsol": 4.62, "RPBE": 4.31, "optB86b-vdW": 4.44}, "r²SCAN binding energy of a pair 5.49 Å apart, partly with the quicker settings, eV": 0.07, "the path's highest hop that moves the guest": {"in which": "the guest moves 2.97 Å", "its top over the lowest pair, eV": {"r²SCAN": 3.63, "PBEsol": 4.27, "RPBE": 3.8, "optB86b-vdW": 4.05}}, "directions": "That barrier is for travel within the (0 0 1) plane or any equivalent. A vacancy that goes further than 5.8 Å from the guest wasn't tried, and might open more directions at that barrier.", "migration barrier in all three dimensions (an upper bound), eV": {"r²SCAN": 7.47, "PBEsol": 7.98, "RPBE": 7.35, "optB86b-vdW": 7.78}, "agreement": "r²SCAN, PBEsol, RPBE and optB86b-vdW put the migration barrier from 4.95 to 5.31 eV, a spread of 7% of r²SCAN's value."}, "rates": {"about": "Each is log₁₀ of a rate in s⁻¹, as ν exp(−E/kT) with that functional's energy. ν is 5.3 THz, the frequency in a sine-shaped well of the limiting hop's r²SCAN height, length and mass. That leaves out the entropy and the number of equivalent hops, which can add two or more decades, and an error of 0.1 eV is 0.75 decades at 400 °C.", "one pair's passages over the highest saddle": {"100 °C": {"r²SCAN": -55.1, "PBEsol": -59.0, "RPBE": -54.2, "optB86b-vdW": -56.3}, "400 °C": {"r²SCAN": -24.8, "PBEsol": -27.0, "RPBE": -24.4, "optB86b-vdW": -25.5}, "800 °C": {"r²SCAN": -10.8, "PBEsol": -12.2, "RPBE": -10.5, "optB86b-vdW": -11.3}}}, "the lowest form, in r²SCAN": {"form": "The guest is on a site of Zr, 0.1 Å from its centre. Empty site: Zr (3.1 Å from the guest).", "guest's nearest atoms' distances, Å": {"B": [2.45, 2.45, 2.45, 2.45, 2.52, 2.52, 2.52, 2.52, 2.6, 2.6, 2.6, 2.6], "Zr": [3.08, 3.09]}, "guest's Bader charge, e": 0.27, "guest's Bader volume, Å³": 15.1, "guest's moment, μB": 0.0, "relaxation volume, Å³": -9.7, "atoms around the guest (x y z from it, Å)": "B 1.51 -0.84 -1.74; B 1.51 -0.84 1.74; B -0.03 -1.73 -1.74; B -0.03 -1.73 1.74; B 1.50 0.97 -1.77; B 1.50 0.97 1.77; B -1.60 -0.82 -1.77; B -1.60 -0.82 1.77; B -0.05 1.89 -1.78; B -1.61 0.99 -1.78; B -0.05 1.89 1.78; B -1.61 0.99 1.78; Zr 3.08 0.05 0.00; Zr -1.59 -2.65 0.00; Zr -3.20 0.08 0.00; Zr 1.52 2.81 0.00; Zr -1.62 2.81 0.00"}, "the highest saddle, in r²SCAN": {"on a hop in which": "an atom of Zr moves 3.07 Å", "that atom's nearest atoms' distances, Å": {"B": [2.18, 2.18, 2.42, 2.42, 2.66, 2.67, 2.68, 2.68], "Ru": [2.61]}, "guest's nearest atoms' distances, Å": {"B": [2.3, 2.3, 2.4, 2.41, 2.42, 2.43, 2.69, 2.7, 2.71, 2.72], "Zr": [2.61, 2.86, 2.87]}, "guest's Bader charge, e": -0.08, "guest's Bader volume, Å³": 14.9, "guest's moment, μB": 0.15, "relaxation volume, Å³": -1.7, "atoms around the guest (x y z from it, Å)": "B 0.02 1.45 -1.78; B 0.02 1.45 1.79; B -1.53 0.52 -1.78; B -1.53 0.51 1.79; B 1.56 0.51 -1.78; B 1.56 0.51 1.79; Zr 0.01 -2.61 0.01; B -1.50 -1.34 -1.79; B -1.50 -1.34 1.80; B 1.54 -1.34 -1.79; B 1.54 -1.34 1.80; Zr -1.57 2.38 0.01; Zr 1.61 2.38 0.01; B 0.02 -2.25 -2.14; Zr -3.08 -0.43 0.01; B 0.02 -2.25 2.15; Zr 3.11 -0.44 0.01"}, "path": {"about": "Energies here are r²SCAN's with the quicker settings, over form A, which is the lowest with the final ones. These hops can be repeated without end, and each round advances the guest by 1.58 Å along [1 1 0] on average.", "forms": {"A": {"energy, eV": 0.0, "form": "The guest is on a site of Zr, 0.1 Å from its centre. Empty site: Zr (3.1 Å from the guest)."}}, "hops": [{"from": "A", "to": "A", "in which": "an atom of Zr moves 3.07 Å", "top, eV": 4.93}, {"from": "A", "to": "A", "in which": "the guest moves 2.97 Å", "top, eV": 3.52}]}, "notes_on_the_results": {"doubts": ["A host atom's hop limits the path, and atoms can take wrong sites well under its top. Cycles with two host atoms on wrong sites weren't tried, so the barrier is an upper bound."]}, "run_times": ["r²SCAN relaxation of the perfect supercell, in our DFT code (192 atoms): 78 s on 16 vCPUs (AMD EPYC).", "r²SCAN single points at the full cutoff, on the fine mesh with a search for lower electronic states, and on the coarse mesh, in our DFT code, 7 runs (191 to 192 atoms): 490 to 2,466 s each on 16 vCPUs (AMD EPYC, Intel Xeon).", "single points in PBEsol, RPBE, optB86b-vdW, in our DFT code, 4 runs (191 to 192 atoms): 159 to 2,318 s each on 8 vCPUs (AMD EPYC).", "relaxations of a reference crystal or molecule in each functional, in our DFT code, 8 runs (2 to 36 atoms): 6 to 37 s each on 8 vCPUs (AMD EPYC).", "a search for forms and paths with the learned potential PET-OMat-S 1.0, which only proposes structures (191 atoms): 3,251 s on 8 vCPUs (AMD EPYC).", "a stretch of the search for the lowest path, which is many r²SCAN relaxations and elastic bands, in our DFT code, 10 runs (191 atoms): 28 to 5,582 s each on 16 vCPUs (AMD EPYC, Intel Xeon).", "single points in HSE06, in our DFT code (191 atoms): 119 s on one H100.", "a search for single sites' forms with the learned potential PET-OMat-S 1.0, which only proposes structures, 2 runs (191 to 192 atoms): 236 to 496 s each on 4 vCPUs (AMD EPYC, Intel Xeon).", "r²SCAN relaxations of one site, in our DFT code, 2 runs (191 to 192 atoms): 77 to 445 s each on 8 vCPUs (AMD EPYC).", "r²SCAN single points at the full cutoff, on the fine mesh with a search for lower electronic states, and on the coarse mesh, in our DFT code (192 atoms): 672 s on 32 vCPUs (AMD EPYC)."]}